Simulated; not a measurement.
{"formula": "MgFeP4O12", "space_group": "C2/c", "property": "orbital make-up of the electronic states", "method": {"name": "r²SCAN+U (U = 2.5 eV on Fe), with Löwdin's projections of the states", "program": "our DFT code", "known_error": "In our tests on eleven compounds of Cr to Ni, VASP's U, which acts on other orbitals than our DFT code's, gave the d states 1 to 9 points more of the valence edge, in one made the lowest empty state another band's, and moved the d states' centre up by up to 0.4 eV and the anion's p down by up to 0.6 in the five where those were compared, while another choice of orbitals often changes a share by 10 to 60% of itself."}, "notes": ["Our DFT code projects the states on free atoms' orbitals, made orthogonal by Löwdin's method, and our own script averages over energy, so counts and shares are approximate.", "A shell's centre is the mean energy of the middle 80% of its filled states, over all its element's atoms, and its marks are the means around their 10% and 90% points. Its count includes its share of the bonds, so a formally empty shell has one too.", "Energies are from the valence-band top, and states are counted down to −12 eV. A shell may have gaps between its marks, so its centre is a mean and needn't be a level. Weight in a distant band can pull a mark far out, and the centre too.", "The U lowers the filled states of the shell that it acts on and raises the empty ones, so these figures depend on its size.", "The shares of the highest filled and the lowest empty state are means over any states that are degenerate with them. Those within 0.3 eV can differ, since a flatter band nearby can outweigh that state.", "The rest of the states lies in shells that aren't named, such as most elements' outer s, or in no orbital, as between the atoms. Most metals' empty p shells aren't projected on, so their neighbours' counts and shares take in part of that weight.", "The remaining notes are on the crystal's structure and ground state.", "In our tests on oxides, the gap in r²SCAN with a U missed measured ones by 0.5 eV on average, and was about as often too wide as too narrow.", "r²SCAN+U can choose the wrong magnetic order, or give one to a crystal that really has none."], "caution": "Some of these results are doubtful; see the notes after them.", "values": {"filled_shells": {"Fe 3d": {"electrons_per_atom": 6.2, "centre_eV": -3.03, "lower_mark_eV": -6.2, "upper_mark_eV": -0.2}, "P 3p": {"electrons_per_atom": 1.0, "centre_eV": -7.2, "lower_mark_eV": -10.7, "upper_mark_eV": -3.6}, "O 2p": {"electrons_per_atom": 4.9, "centre_eV": -4.85, "lower_mark_eV": -8.3, "upper_mark_eV": -2.6}}, "shares_within_0.3_eV_of_the_valence_band_top_percent": {"Fe 3d": 95, "O 2p": 4, "the rest": 1}, "shares_within_0.3_eV_of_the_conduction_band_bottom_percent": {"Fe 3d": 94, "O 2p": 2, "P 3p": 2, "the rest": 2}, "shares_of_the_highest_filled_state_percent": {"Fe 3d": 95, "O 2p": 4, "the rest": 1}, "shares_of_the_lowest_empty_state_percent": {"Fe 3d": 94, "O 2p": 2, "P 3p": 2, "the rest": 2}}, "structure": {"cell": {"a": 11.86, "b": 8.301, "c": 10.035, "beta": 119.12}, "sites": [["Mg", "4e", 0, 0.5497, 0.25], ["Fe", "4c", 0.25, 0.25, 0], ["P", "8f", 0.01, 0.2392, 0.4784], ["P", "8f", 0.1965, 0.009, 0.6957], ["O", "8f", 0.0316, 0.379, 0.4044], ["O", "8f", 0.0436, 0.2638, 0.9143], ["O", "8f", 0.0787, 0.1113, 0.1501], ["O", "8f", 0.1428, 0.1426, 0.5647], ["O", "8f", 0.198, 0.4241, 0.8185], ["O", "8f", 0.2284, 0.0788, 0.8452]], "relaxed_in": "r²SCAN+U (U = 2.5 eV on Fe)", "starting_structure": "a calculated one from the Materials Project"}, "ground_state": {"method": "r²SCAN+U", "program": "our DFT code", "energy_above_hull_meV_per_atom": 0, "magnetic_order": "antiferromagnetic"}, "notes_on_the_results": {"notes": ["What a shell has below the lowest energy that is counted, as in the 2s bands of N, O and F, is left out, so its count can be short. That limit may run through a band here, so the marks and centres of P 3p may depend on it.", "The remaining notes are on the crystal's structure and ground state.", "The electrons with a U may settle in several states, and this is the lowest that a search found in this cell."]}, "run_times": {"this_property": ["Our DFT code, r²SCAN+U single point with density of states (36 atoms, 4×4×4 k-mesh, 9×9×9 k-mesh for the density of states, spin-polarised): 6.7 min on 16 vCPUs (AMD EPYC)."]}}